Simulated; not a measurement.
{"formula": "Fe6OF11", "space_group": "Amm2", "property": "magnetic ground state among collinear orders", "method": {"name": "r²SCAN+U (U = 2.5 eV on Fe)", "program": "dft", "known_error": "On oxides and halides with a U in our tests, it told rightly whether a magnet has a net moment or is an antiferromagnet in 158 of 184, missed measured ordered moments by 0.3 μB on average, and gave an order to 10 of 11 that really have none. Its competing phases and elements may have used any of our builds. Put on one zero, their energies agreed within 0.13 meV per atom in nine of ten, but about one magnetic run in fifty ended in another state."}, "notes": ["The moments are spins alone, and a site's is that within a sphere whose radius is about 0.4 of its atom's shortest bond.", "A label such as Fe1 counts that element's sites, in the structure's order.", "In our tests on five chlorides and bromides, the gap in r²SCAN with a U was up to 1.5 eV too narrow. We have tested no fluoride, whose gap may be several eV too narrow."], "caution": "Some of these results are doubtful; see the notes after them.", "structure": {"cell": {"a": 3.215, "b": 6.721, "c": 19.976}, "sites": [["Fe", "2a", 0, 0, 0], ["Fe", "2a", 0, 0, 0.3257], ["Fe", "2a", 0, 0, 0.6631], ["Fe", "2b", 0.5, 0, 0.1498], ["Fe", "2b", 0.5, 0, 0.4939], ["Fe", "2b", 0.5, 0, 0.8312], ["O", "2a", 0, 0, 0.0975], ["F", "2a", 0, 0, 0.2244], ["F", "2a", 0, 0, 0.4256], ["F", "2a", 0, 0, 0.564], ["F", "2a", 0, 0, 0.7621], ["F", "2a", 0, 0, 0.8983], ["F", "4e", 0.5, 0.2019, 0.3262], ["F", "4e", 0.5, 0.2052, 0.9939], ["F", "4e", 0.5, 0.2076, 0.6648]], "relaxed_in": "r²SCAN+U (U = 2.5 eV on Fe)", "starting_structure": "a calculated one from the Materials Project"}, "values": {"magnetic_order": "ferrimagnetic", "kind_of_order_is_decided_in_this_method": true, "net_moment_μB_per_formula_unit": 1.0, "magnetisation_T": 0.054, "site_moments_μB": {"Fe1": -3.35, "Fe2": -3.44, "Fe3": -3.42, "Fe4": 3.94, "Fe5": 3.43, "Fe6": 3.45, "O": 0.28, "F1": 0.03}, "list_of_orders": [{"order": "the ground state's order (spins opposed in none of the Fe1–Fe1 pairs at 3.22 Å, all of the Fe1–Fe4 pairs at 3.44 Å, all of the Fe3–Fe6 pairs at 3.72 Å, all of the Fe1–Fe5 pairs at 3.73 Å, all of the Fe2–Fe6 pairs at 3.73 Å and all of the Fe2–Fe5 pairs at 3.73 Å)", "energy_meV_per_magnetic_atom": -46}, {"order": "spins opposed in none of the Fe1–Fe1 pairs at 3.22 Å, all of the Fe1–Fe4 pairs at 3.44 Å, all of the Fe3–Fe6 pairs at 3.72 Å, all of the Fe1–Fe5 pairs at 3.73 Å, all of the Fe2–Fe6 pairs at 3.73 Å and none of the Fe2–Fe5 pairs at 3.73 Å", "energy_meV_per_magnetic_atom": -43}, {"order": "spins opposed in none of the Fe1–Fe1 pairs at 3.22 Å, all of the Fe1–Fe4 pairs at 3.44 Å, none of the Fe3–Fe6 pairs at 3.72 Å, all of the Fe1–Fe5 pairs at 3.73 Å, all of the Fe2–Fe6 pairs at 3.73 Å and all of the Fe2–Fe5 pairs at 3.73 Å", "energy_meV_per_magnetic_atom": -41}, {"order": "spins opposed in all of the Fe1–Fe1 pairs at 3.22 Å, half of the Fe1–Fe4 pairs at 3.44 Å, half of the Fe3–Fe6 pairs at 3.72 Å, half of the Fe1–Fe5 pairs at 3.73 Å, half of the Fe2–Fe6 pairs at 3.73 Å and half of the Fe2–Fe5 pairs at 3.73 Å", "energy_meV_per_magnetic_atom": -39}, {"order": "parallel spins", "energy_meV_per_magnetic_atom": 0}]}, "ground_state": {"method": "r²SCAN+U", "program": "dft", "energy_above_hull_meV_per_atom": 15}, "notes_on_the_results": {"notes": ["By their coarse meshes of k-points, the list's energies can be several meV off.", "Spins are parallel out to 3.22 Å, and opposed in all of the Fe1–Fe4 pairs at 3.40 Å and in all of the Fe3–Fe6 pairs at 3.72 Å.", "This is the lowest state found from 49 collinear starts. The list's distances and energies, per Fe, are from rougher runs with fewer k-points, on the structure relaxed from parallel spins. With the two compared states relaxed and with the full k-points, this state lies 49 meV per Fe below parallel spins. The list leaves out further states, from −39 up.", "The electrons with a U may settle in several states, and this is the lowest that a search found in this cell."]}}